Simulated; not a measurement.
{"formula": "ZrIrIn", "space_group": "P-62m", "property": "Mössbauer parameters", "of": {"nucleus": "193Ir"}, "method": {"name": "r²SCAN", "program": "dft", "known_error": "These runs use the DFT code's usual PAW data, as the ground state did."}, "notes": ["The hyperfine field rests on the calculated magnetic order, leaves out its orbital and dipolar parts, which can be as large, and isn't given as a value. It has hardly been tested at this nucleus, and may be several times off.", "Spin–orbit coupling is left out, which can move the gradients at and beside Ir and In. In our tests it moved some heavy elements' by next to nothing, and Bi's in Bi₂Se₃ by over half.", "The gradients are those of the magnetic state, whose order, uneven filling of the orbitals or slight distortion can give a site a gradient or an asymmetry that the structure's symmetry forbids."], "caution": "The crystal's structure or ground state is in some doubt; see the notes after the results.", "structure": {"cell": {"a": 7.683, "c": 3.324}, "sites": [["Zr", "3f", 0.3903, 0, 0], ["Ir", "1a", 0, 0, 0], ["Ir", "2d", "1/3", "2/3", 0.5], ["In", "3g", 0.7216, 0, 0.5]], "relaxed_in": "r²SCAN", "starting_structure": "a calculated one from the Open Quantum Materials Database"}, "values": {"sites": {"Ir1": {"isomer_shift_mm_per_s": -0.29, "quadrupole_splitting_mm_per_s": 5.67, "Vzz_1e21_V_per_m2": 36.8, "asymmetry": 0, "Vzz_axis": "along c", "contact_hyperfine_field_T": null}, "Ir2": {"isomer_shift_mm_per_s": 0.82, "quadrupole_splitting_mm_per_s": 5.82, "Vzz_1e21_V_per_m2": 37.7, "asymmetry": 0, "Vzz_axis": "along c", "contact_hyperfine_field_T": null}}, "mean_isomer_shift_mm_per_s": 0.45}, "ground_state": {"method": "r²SCAN", "program": "dft", "energy_above_hull_meV_per_atom": 4, "magnetic_order": "ferromagnetic", "kind_of_order_is_decided_in_this_method": false}, "notes_on_the_results": {"notes": ["The parameters are for atoms at rest. Velocities are for the γ ray of 73 keV. The splitting has the sign of eQVzz, for the ground level's tabulated quadrupole moment Q of +751 mb (Stone, IAEA, INDC(NDS)-0833, 2021). A site's number counts its element's sites in the structure's order.", "At Ir1 the calculation gives a contact hyperfine field of +53.0 T, counted as positive along the crystal's net spin moment.", "At Ir2 the calculation gives a contact hyperfine field of +1.4 T, counted as positive along the crystal's net spin moment.", "By Löwdin's projections in the DFT code, Ir1's d orbitals hold 8.12 electrons, and dxy + dx²−y² − (dxz + dyz)/2 − dz² is +0.09, with z along the axis of Vzz; Ir2's d orbitals hold 8.02 electrons, and dxy + dx²−y² − (dxz + dyz)/2 − dz² is +0.10, with z along the axis of Vzz. These counts move charge from anions to cations, so they compare only between sites with like neighbours, and to about 0.03 electron. A positive imbalance makes Vzz more positive, but uneven p orbitals, which aren't counted, often outweigh it.", "The isomer shift is against Ir metal, from the density at the nucleus by a straight line that is fitted to the measured shifts of 7 sites. So few sites make the known error itself unsure, and five of them are complex ions, which we calculated in salts of our own choice.", "The remaining notes are on the crystal's structure and ground state.", "The magnetic order is undecided, since the lowest states are too close to rank with confidence. DFT often gives a metal weak moments that the real one lacks, so this one's may not be real.", "Spin–orbit coupling takes the ground state's density of states at the Fermi level from 0.29 to 0.22 per eV per atom."]}, "run_times": {"this_property": ["r²SCAN single point with electric field gradients (9 atoms, 3,025 k-points, spin-polarised): 2.1 min on 16 vCPUs (Intel Xeon).", "r²SCAN single point with electric field gradients on a coarser k-mesh as a check (9 atoms, 1,539 k-points, spin-polarised): 6.6 min on 4 vCPUs (Intel Xeon).", "r²SCAN single point (9 atoms, 720 k-points, spin-polarised): 2.3 min on 4 vCPUs (AMD EPYC).", "Together these used 70 vCPU-minutes."]}}